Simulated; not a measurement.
{"formula": "Zr2Pt2Al", "space_group": "P4/mbm", "property": "electric field gradients and quadrupole couplings", "method": {"name": "r²SCAN", "program": "dft", "known_error": "These runs use's own PAW data, which differ from the ground state's."}, "notes": ["The gradients are for atoms at rest. Vzz is the tensor's principal value of largest size. A coupling is the size of eQVzz/h, for the isotope's tabulated quadrupole moment Q (Stone, IAEA, INDC(NDS)-0833, 2021).", "Spin–orbit coupling is left out, which can move the gradients at and beside Pt. In our tests it moved some heavy elements' by next to nothing, and Bi's in Bi₂Se₃ by over half.", "We haven't compared a gradient at Pt with measurement, so the known error doesn't cover it."], "caution": "Some of these results are doubtful; see the notes after them.", "values": {"sites": {"Zr": {"Vzz_1e21_V_per_m2": 7.57, "asymmetry": 0.33, "isotope": "91Zr", "quadrupole_coupling_size_MHz": 32.2, "highest_NQR_line_MHz": 9.47}, "Pt": {"Vzz_1e21_V_per_m2": 31.4, "asymmetry": 0.24, "Vzz_axis": "along c"}, "Al": {"Vzz_1e21_V_per_m2": 1.62, "asymmetry": 0.0, "isotope": "27Al", "quadrupole_coupling_size_MHz": 5.76, "highest_NQR_line_MHz": 1.73}}}, "structure": {"cell": {"a": 7.363, "c": 3.461}, "sites": [["Zr", "4g", 0.171, 0.671, 0], ["Pt", "4h", 0.3671, 0.8671, 0.5], ["Al", "2b", 0, 0, 0.5]], "relaxed_in": "r²SCAN", "starting_structure": "a calculated one from the Alexandria database"}, "ground_state": {"method": "r²SCAN", "program": "dft", "energy_above_hull_meV_per_atom": 125, "magnetic_order": "none"}, "notes_on_the_results": {"notes": ["By Löwdin's projections in the DFT code, Pt's d orbitals hold 8.92 electrons, and dxy + dx²−y² − (dxz + dyz)/2 − dz² is 0.00, with z along the axis of Vzz. These counts move charge from anions to cations, so they compare only between sites with like neighbours, and to about 0.03 electron. A positive imbalance makes Vzz more positive, but uneven p orbitals, which aren't counted, often outweigh it.", "The gradient at Pt is what is left of large parts that cancel.", "At Zr and Al, a coarser mesh of k-points may change the gradient by up to a quarter, or by 0.04 × 10²¹ V/m² where it is small."]}, "run_times": {"this_property": ["r²SCAN single point with electric field gradients (10 atoms, 2,106 k-points): 82 s on 4 vCPUs (Intel Xeon).", "r²SCAN single point with electric field gradients on a coarser k-mesh as a check (10 atoms, 980 k-points): 68 s on 4 vCPUs (Intel Xeon).", "r²SCAN single point (10 atoms, 448 k-points): 26 s on 4 vCPUs (Intel Xeon).", "Together these used 12 vCPU-minutes."]}}